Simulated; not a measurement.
{"formula": "Si3N4", "space_group": "Fd-3m", "property": "surface energy and band edges", "of": {"face": "(1 0 0)", "termination": "half a plane of Si, with Si2N4 at 0.97 Å beneath it as cut"}, "method": {"name": "r²SCAN on a slab, with HSE06 for the band edges that are marked so", "program": "dft", "known_error": "In our tests on ten faces, ionisation energies were on average 0.4 eV off in HSE06 and 0.8 in r²SCAN, and up to 1.1 and 1.7 too low (MgO), and seven faces' affinities 0.3 and 0.4 eV off on average, and up to 0.9 and 1.2; the surface energy is untested."}, "notes": ["The band edges are the crystal's own, and leave out the face's states in the gap.", "The cut leaves half of one plane on each side, and a face that ends in a whole plane can have very different values.", "The cut breaks 20.1 Si–N (1.77 to 1.88 Å) bonds per nm², for the two new faces together.", "The slab is bare and stoichiometric. A learned potential (PET-OMat) chose its cut and starting positions, from which r²SCAN relaxed it, with its middle held. A reconstruction may have been missed.", "The remaining notes are on the crystal's structure and ground state.", "The gap in r²SCAN is typically 20 to 30% too narrow, by our tests."], "caution": "Some of these results are doubtful; see the notes after them.", "values": {"surface_energy_J_per_m2": 3.09, "ionisation_energy_eV": 7.09, "electron_affinity_eV": 3.06, "ionisation_energy_hse06_eV": 7.57, "electron_affinity_hse06_eV": 2.82, "gap_at_face_eV": 0.35, "filled_surface_states_above_valence_top_eV": 0.54, "empty_surface_states_below_conduction_bottom_eV": 3.14, "tensile_surface_stress_averaged_over_directions_N_per_m": 0.9, "outer_atoms_move_out_from_slab_middle_A": {"Si": 0.15}}, "measured": ["Measured on Si3N4 (amorphous): electron affinity 2 eV.", "Measured on Si3N4 (amorphous): electron affinity 2.1 eV.", "Measured on Si3N4 (phase not stated): mean surface energy 1.8 J/m² (clean powder).", "Measured on Si3N4 (phase not stated): mean surface energy 1.8 J/m² (powder, clean, not oxidised)."], "structure": {"origin_choice": 2, "cell": {"a": 7.73}, "sites": [["Si", "8a", 0.125, 0.125, 0.125], ["Si", "16d", 0.5, 0.5, 0.5], ["N", "32e", 0.2574, 0.2574, 0.2574]], "relaxed_in": "r²SCAN", "starting_structure": "a calculated one from the Open Quantum Materials Database", "slab": {"atoms": 140, "thickness_A": 19.3, "surface_cell": {"a": 7.73, "b": 7.73, "gamma": 90.0}}}, "ground_state": {"method": "r²SCAN", "program": "dft", "energy_above_hull_meV_per_atom": 161, "magnetic_order": "none"}, "notes_on_the_results": {"notes": ["The face's states suggest that broken Si–N bonds are left dangling, and a face that rebonds can have a far lower energy and other band edges.", "Another cut of this face, which the learned potential puts about as low or lower, wasn't calculated to the end or failed a check.", "The remaining notes are on the crystal's structure and ground state.", "The crystal lies 161 meV per atom above another structure of this formula, a measured one (COD 2102550) in space group P6_3/m."]}, "run_times": {"this_property": ["The learned potential PET-OMat, first guess at the structure, which DFT may not use (14 atoms): 9 s on 4 vCPUs (AMD EPYC).", "The learned potential PET-OMat, screening and relaxations of candidate slabs, 3 runs (at most 128 atoms): from 2.2 min (1 face) to 4.9 min (8 faces) on 16 vCPUs (AMD EPYC), summing to 9.5 min.", "r²SCAN single point, 17 runs: from 13 s (70 atoms, 16 k-points, cell with vacuum) to 3.5 min (112 atoms, 60 k-points, cell with vacuum) on 16 vCPUs (AMD EPYC), summing to 21 min.", "r²SCAN single point, 5 runs (14 atoms): from 6 s (96 k-points) to 48 s (1,700 k-points) on 4 vCPUs (AMD EPYC), summing to 2.0 min.", "r²SCAN single point, 4 runs: from 5 s (14 atoms, 112 k-points) to 2.0 min (14 atoms, 1,680 k-points) on 4 vCPUs, summing to 3.3 min.", "r²SCAN relaxation in a fixed cell, 7 runs (cell with vacuum): from 25 s (84 atoms, 6 k-points, 7 steps) to 2.6 min (112 atoms, 28 k-points, 6 steps) on 16 vCPUs (AMD EPYC), summing to 7.8 min.", "HSE06 single point with band energies (14 atoms, 4×4×4 k-mesh, bands at 1 k-point): 16 s on 16 vCPUs (Intel Xeon).", "r²SCAN single point with band energies (14 atoms, 4×4×4 k-mesh, bands at 1 k-point): 4 s on 4 vCPUs (AMD EPYC).", "r²SCAN single point with band energies (140 atoms, 16 k-points, bands at 16 k-points, cell with vacuum): 90 s on 16 vCPUs (AMD EPYC).", "HSE06 single point, 3 runs (cell with vacuum): from 2.1 min (84 atoms, 9 k-points) to 2.9 min (84 atoms, 12 k-points) on 16 vCPUs (AMD EPYC), summing to 7.3 min.", "r²SCAN relaxation in a fixed cell (84 atoms, 9 k-points, cell with vacuum, 11 steps): 35 s on 16 vCPUs (AMD EPYC).", "Together these used 13 vCPU-hours.", "These runs were for 6 cuts of its faces together."]}}